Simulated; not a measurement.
{"formula": "FeB", "space_group": "Pnma", "property": "the elastic constants, and the bulk, shear and Young's moduli", "method": {"name": "small strains, starting from the crystal as relaxed in BEEF-vdW", "program": "VASP 6.6.1", "run_in": "BEEF-vdW", "as_run": ["VASP strained the relaxed crystal, in BEEF-vdW."], "in_general": "The cell is strained slightly along each independent direction, its atoms are relaxed, and the elastic constants are read from the stresses, in the ground state's own method and magnetic order. The moduli are Hill's means for a dense polycrystal at 0 K. They say how a perfect crystal gives at first, and nothing of when it yields or breaks. Our DFT code, VASP or ABINIT gives the forces and stresses, and our own scripts fit the constants to them. Outside our DFT code they also relax the atoms, and they correct VASP's stress for its cutoff."}, "notes": ["VASP strained the relaxed crystal, in BEEF-vdW."], "structure": {"cell": {"a": 5.441, "b": 2.948, "c": 4.035}, "sites": [["Fe", "4c", 0.1772, 0.25, 0.1208], ["B", "4c", 0.0345, 0.25, 0.6161]], "relaxed_in": "BEEF-vdW", "starting_structure": "a measured one from the Crystallography Open Database"}, "values": {"bulk_modulus_in_GPa": 251, "shear_modulus_in_GPa": 155, "Young's_modulus_in_GPa": 386}, "notes_on_the_results": {"notes": ["Elastic constants in GPa (atoms relaxed under strains of about 2%, x along a and y in the plane of a and b): C₁₁ = 392, C₁₂ = 177, C₁₃ = 155, C₂₂ = 450, C₂₃ = 155, C₃₃ = 446, C₄₄ = 199, C₅₅ = 139, C₆₆ = 184.", "A polycrystal, by Hill's mean: bulk modulus 251 GPa, shear modulus 155 GPa, Young's modulus 386 GPa, Poisson's ratio 0.24."]}, "run_times": {"this_calculation": ["The learned potential PET-OMat, finite-difference Hessian to precondition DFT's relaxation, 7 runs (16 atoms): 9 to 11 s each on 4 vCPUs (AMD EPYC), summing to 70 s.", "VASP, BEEF-vdW relaxation in a fixed cell for the elastic constants, 7 runs (16 atoms, 1,596 k-points, spin-polarised): from 53 min (3 steps) to 2.2 h (4 steps) on 32 vCPUs, summing to 11 h.", "Together these used 350 vCPU-hours."]}}